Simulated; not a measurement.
{"material": "amorphous SiO₂/largely crystalline HfO₂ with an oxide layer of 75% Ti and 25% Be", "family": "dipole layers between amorphous silica and largely crystalline hafnia", "design": {"dopant": "Ti", "codopant": "Be", "share": 25}, "added_cations_1e14_per_cm2": {"Be": 1.81, "Ti": 5.44}, "method": "Learned potentials made this structure. NEP89 quenched the two films, and PET-MAD relaxed them, and then, with every mass set to 25 u, melted the middle of the stack at 5000 K, held it at 3200 K for 4.5 ps, cooled it to 1400 K in 9 ps and then to 100 K, and relaxed it. r²SCAN at 500 eV (PAW, Γ point, dipole correction) then relaxed it for up to 12 steps, towards 0.12 eV/Å. Atoms tagged 0 stayed where the potentials put them, and those tagged 2 moved as one body. The undoped stacks' and crystalline oxides' values were calculated beforehand in the DFT code, with the same PAW files. A threshold shift is the vacuum step of a blank, which is the same stack with a layer of HfO₂, less this stack's.", "check_against_measurements": "This method missed its check: for six elements, differences between mean shifts were 0.32 V off, where 0.25 was allowed and predicting no change gives 0.44. That supports a large change's direction, and not its size. The other quantities are unchecked. No measured shift was compared for Be. Measured with Ti alone, in other stacks: about +0.25 V for 1 nm of its oxide (Maeng et al., Applied Physics Letters 96, 082905, 2010).", "limits": "There is no silicon channel, gate metal or fixed charge, and the layer was put at the interface by hand. The potentials have no explicit long-range electrostatics. PET-MAD's energies favour large dipoles more than r²SCAN's do, so it probably exaggerates differences between layers. The slab's free faces can set its gap. The melt's height is fixed by an assumed volume for each oxide, which the added thickness mostly repeats.", "note": "This is one small glass. Its step scatters from glass to glass by 0.6 to 1.2 V, depending on the layer, so only the mean of many is a prediction. A state's shares are as the DFT code divides it among the atoms, and another division would give other shares.", "zero_of_the_shifts": "The blank only adds HfO₂ to HfO₂, which should shift nothing, yet its vacuum step lies 0.26 ± 0.05 V from that of the stack with no layer, for an unknown cause. So the zero of these shifts is unsure by about that much, and those from the blank were mostly more negative than the measured ones. This layer's mean shift is negative from the blank and positive from the stack with no layer, so the calculation doesn't show which way it moves a threshold.", "threshold_shift_of_all_cells_V": {"mean": -0.066, "standard_error": 0.066, "cells": 126, "mean_from_the_stack_with_no_layer": 0.199}, "r2SCAN": {"vacuum_step_hafnia_less_silica_eV": -0.439, "slab_gap_eV": 3.255, "highest_filled_state_shares": {"O": 0.95, "Si": 0.0, "Hf": 0.05, "Be": 0.0, "Ti": 0.0}, "lowest_empty_state_shares": {"O": 0.18, "Si": 0.0, "Hf": 0.02, "Be": 0.0, "Ti": 0.8}, "threshold_shift_V": -0.616, "largest_force_left_eV_per_angstrom": 0.063, "dopants": {"Be": {"effective_coordination_number": 3.23, "oxygen_bond_angstrom": 1.573, "share_of_its_oxygens_on_Si": 0.43, "share_of_its_oxygens_on_Hf": 0.43}, "Ti": {"effective_coordination_number": 4.3, "oxygen_bond_angstrom": 1.865, "share_of_its_oxygens_on_Si": 0.22, "share_of_its_oxygens_on_Hf": 0.65}}, "Si_O_Si_bridges": 45, "oxygens_on_one_Si": 6, "O_O_bonds": 0}, "structure_from_the_learned_potentials": {"cell_angstrom": [10.5, 10.5, 29.0], "elements": "O Si O O O Si Si Si Si O O Si O O Si O O Si O O O Si O O O O O Si Si Si O O O O O Si O Si O Si O O O Si Si O O O Si Si O O Si O Si O O O O O O Si O O Si O O O O O O Si Hf O O Hf O Hf O Hf O O Hf O Hf O O O O O Hf Hf Hf O O Hf O O O Hf O Hf O Hf O O O O Hf Hf Hf Hf O Hf O O O Hf O O O O O Hf O Hf O O O O Hf O O O O Hf O O O O O Hf O O O O Be O O O O O Ti O O Ti O O O O Ti Be Ti Ti O Ti", "tags": "0001011010000111101011011110001101000101110000011001111010000110010101112222112111222211111122212211222211112211122221122121221111122111212222111111111111111111111111", "positions_angstrom": [[9.705, 2.914, 5.468], [5.353, 4.503, 6.879], [2.316, 9.972, 5.993], [6.247, 3.677, 10.729], [0.91, 6.389, 7.809], [8.994, 5.744, 12.262], [6.108, 0.199, 11.682], [0.956, 6.766, 6.21], [1.298, 6.921, 11.797], [6.154, 0.969, 8.075], [7.594, 1.298, 5.907], [10.492, 2.656, 8.619], [0.578, 3.699, 7.523], [7.924, 8.643, 10.288], [4.955, 2.728, 11.017], [1.393, 7.2, 10.216], [1.905, 10.145, 10.58], [9.18, 1.547, 6.245], [5.401, 10.15, 10.299], [6.654, 5.392, 6.5], [1.373, 3.216, 11.685], [2.172, 9.801, 12.135], [1.204, 1.643, 8.997], [9.884, 1.694, 12.437], [8.042, 5.939, 13.527], [5.404, 1.611, 12.079], [9.543, 4.256, 12.304], [7.882, 5.614, 7.505], [3.874, 9.891, 6.53], [2.011, 6.292, 8.995], [10.416, 8.469, 17.53], [6.251, 6.355, 10.028], [5.508, 2.968, 6.362], [1.44, 8.358, 12.525], [10.183, 0.298, 5.896], [0.75, 9.684, 6.459], [4.953, 0.424, 5.827], [7.679, 7.141, 9.803], [9.308, 1.839, 7.844], [2.425, 4.339, 11.259], [9.865, 10.484, 10.012], [3.866, 3.756, 11.59], [0.666, 5.363, 5.387], [6.073, 1.426, 6.509], [3.725, 6.947, 6.692], [9.153, 5.271, 6.661], [5.13, 4.514, 8.5], [2.243, 4.843, 9.711], [10.263, 2.998, 11.609], [10.303, 4.247, 6.202], [4.221, 5.457, 6.235], [9.882, 3.143, 10.03], [0.86, 0.103, 9.417], [9.47, 9.414, 12.36], [6.309, 4.776, 9.57], [3.804, 10.355, 8.094], [8.406, 1.433, 17.558], [2.442, 7.147, 5.756], [4.506, 8.368, 6.455], [0.769, 9.697, 8.092], [0.193, 8.203, 5.993], [4.647, 9.589, 13.786], [6.068, 9.744, 12.988], [7.91, 7.113, 8.156], [4.909, 0.551, 9.044], [10.311, 6.749, 12.526], [7.689, 4.542, 8.727], [4.371, 1.951, 9.711], [3.37, 6.848, 8.288], [3.696, 9.475, 12.437], [8.63, 6.215, 10.763], [8.75, 9.869, 10.973], [0.876, 6.588, 23.175], [0.868, 2.586, 21.607], [0.876, 5.111, 21.791], [4.374, 1.334, 23.187], [6.249, 1.186, 19.378], [2.684, 10.165, 18.319], [2.626, 5.437, 23.607], [0.829, 2.197, 19.484], [4.266, 0.892, 17.929], [6.279, 0.5, 16.518], [6.124, 3.997, 22.081], [6.126, 0.186, 23.613], [0.873, 1.331, 23.187], [7.872, 10.364, 21.793], [0.866, 0.484, 18.16], [1.778, 7.009, 15.559], [2.647, 3.768, 19.832], [9.529, 5.998, 16.228], [5.911, 4.967, 17.962], [4.36, 2.388, 19.456], [7.875, 6.587, 23.178], [4.371, 7.834, 21.599], [0.874, 10.366, 21.785], [9.816, 4.745, 18.095], [2.623, 2.628, 23.561], [7.87, 2.587, 21.601], [6.206, 6.494, 19.31], [9.496, 10.294, 18.29], [6.127, 7.877, 23.555], [7.874, 1.335, 23.185], [4.375, 10.362, 21.798], [2.624, 3.995, 22.085], [9.63, 3.753, 19.96], [4.155, 0.456, 14.534], [2.723, 9.086, 20.042], [2.506, 9.758, 16.222], [6.124, 9.249, 22.083], [9.624, 9.252, 22.071], [4.698, 1.812, 16.103], [3.466, 7.722, 16.354], [1.09, 5.688, 18.445], [4.375, 6.582, 23.182], [2.618, 7.88, 23.552], [9.617, 2.631, 23.563], [7.87, 7.837, 21.592], [0.877, 7.482, 19.397], [4.293, 6.296, 17.61], [9.626, 5.442, 23.605], [4.374, 5.111, 21.792], [6.217, 2.776, 15.335], [9.625, 7.882, 23.542], [4.273, 7.578, 19.441], [4.371, 2.583, 21.602], [2.623, 9.248, 22.077], [4.708, 3.36, 17.65], [10.11, 8.648, 14.616], [6.021, 8.987, 19.971], [7.692, 9.2, 18.056], [7.799, 7.757, 19.535], [9.626, 0.187, 23.603], [6.125, 5.435, 23.606], [9.648, 8.983, 19.929], [9.35, 6.501, 19.219], [7.882, 2.509, 19.434], [2.62, 0.185, 23.606], [0.47, 3.195, 17.846], [7.874, 5.114, 21.79], [0.877, 7.836, 21.588], [6.121, 2.628, 23.556], [9.623, 3.999, 22.086], [6.03, 3.73, 19.906], [9.5, 1.184, 19.791], [8.69, 3.486, 15.43], [7.645, 0.485, 11.297], [10.253, 8.307, 13.128], [2.652, 1.255, 19.731], [0.232, 0.862, 15.28], [6.674, 5.579, 16.197], [2.707, 6.43, 20.052], [1.536, 0.281, 13.224], [9.84, 0.418, 13.796], [4.628, 8.946, 17.845], [4.538, 8.321, 14.755], [2.076, 0.647, 15.098], [2.354, 8.033, 18.053], [8.224, 0.744, 14.482], [2.716, 2.128, 15.786], [2.216, 5.679, 12.187], [0.125, 7.564, 15.97], [2.292, 5.169, 19.288], [8.111, 5.16, 15.26], [6.039, 10.209, 18.19], [7.824, 4.07, 18.071], [7.735, 1.872, 15.81]]}, "structure_after_r2SCAN": {"cell_angstrom": [10.5, 10.5, 29.0], "elements": "O Si O O O Si Si Si Si O O Si O O Si O O Si O O O Si O O O O O Si Si Si O O O O O Si O Si O Si O O O Si Si O O O Si Si O O Si O Si O O O O O O Si O O Si O O O O O O Si Hf O O Hf O Hf O Hf O O Hf O Hf O O O O O Hf Hf Hf O O Hf O O O Hf O Hf O Hf O O O O Hf Hf Hf Hf O Hf O O O Hf O O O O O Hf O Hf O O O O Hf O O O O Hf O O O O O Hf O O O O Be O O O O O Ti O O Ti O O O O Ti Be Ti Ti O Ti", "tags": "0001011010000111101011011110001101000101110000011001111010000110010101112222112111222211111122212211222211112211122221122121221111122111212222111111111111111111111111", "positions_angstrom": [[9.705, 2.914, 5.468], [5.353, 4.503, 6.879], [2.316, 9.972, 5.993], [6.214, 3.714, 10.734], [0.91, 6.389, 7.809], [8.989, 5.865, 12.239], [6.092, 0.253, 11.67], [0.956, 6.766, 6.21], [1.31, 7.003, 11.804], [6.154, 0.969, 8.075], [7.594, 1.298, 5.907], [10.492, 2.656, 8.619], [0.578, 3.699, 7.523], [7.87, 8.712, 10.224], [4.923, 2.76, 10.996], [1.403, 7.226, 10.209], [1.897, 10.157, 10.549], [9.18, 1.547, 6.245], [5.379, 10.157, 10.305], [6.654, 5.392, 6.5], [1.307, 3.324, 11.732], [2.159, 9.904, 12.12], [1.204, 1.643, 8.997], [9.802, 1.766, 12.368], [7.986, 6.152, 13.439], [5.385, 1.659, 12.058], [9.47, 4.355, 12.275], [7.882, 5.614, 7.505], [3.874, 9.891, 6.53], [2.011, 6.292, 8.995], [10.233, 8.921, 17.423], [6.269, 6.371, 10.029], [5.508, 2.968, 6.362], [1.447, 8.452, 12.518], [10.183, 0.298, 5.896], [0.75, 9.684, 6.459], [4.953, 0.424, 5.827], [7.676, 7.19, 9.788], [9.308, 1.839, 7.844], [2.398, 4.398, 11.29], [9.831, 10.536, 9.947], [3.823, 3.764, 11.588], [0.666, 5.363, 5.387], [6.073, 1.426, 6.509], [3.725, 6.947, 6.692], [9.153, 5.271, 6.661], [5.13, 4.514, 8.5], [2.232, 4.856, 9.724], [10.204, 3.09, 11.599], [10.303, 4.247, 6.202], [4.221, 5.457, 6.235], [9.891, 3.211, 10.001], [0.844, 0.112, 9.408], [9.439, 9.484, 12.267], [6.31, 4.794, 9.569], [3.804, 10.355, 8.094], [8.288, 1.895, 17.467], [2.442, 7.147, 5.756], [4.506, 8.368, 6.455], [0.769, 9.697, 8.092], [0.193, 8.203, 5.993], [4.621, 9.825, 13.798], [6.059, 9.852, 13.01], [7.91, 7.113, 8.156], [4.909, 0.551, 9.044], [10.322, 6.842, 12.533], [7.689, 4.542, 8.727], [4.367, 1.962, 9.688], [3.37, 6.848, 8.288], [3.687, 9.649, 12.443], [8.684, 6.314, 10.719], [8.71, 9.934, 10.904], [0.751, 7.087, 23.087], [0.742, 3.084, 21.519], [0.75, 5.61, 21.704], [4.248, 1.833, 23.1], [6.117, 1.667, 19.296], [2.545, 10.63, 18.239], [2.5, 5.936, 23.52], [0.696, 2.662, 19.408], [4.141, 1.327, 17.848], [6.182, 0.924, 16.465], [5.998, 4.496, 21.993], [6.0, 0.684, 23.526], [0.747, 1.829, 23.099], [7.746, 10.863, 21.705], [0.731, 0.94, 18.083], [1.635, 7.37, 15.529], [2.547, 4.268, 19.728], [9.367, 6.379, 16.174], [5.778, 5.412, 17.898], [4.228, 2.858, 19.361], [7.749, 7.085, 23.09], [4.245, 8.333, 21.512], [0.748, 10.865, 21.698], [9.706, 5.205, 18.034], [2.497, 3.126, 23.474], [7.744, 3.086, 21.514], [6.098, 6.99, 19.2], [9.364, 10.762, 18.206], [6.001, 8.376, 23.467], [7.748, 1.834, 23.098], [4.25, 10.861, 21.711], [2.498, 4.494, 21.998], [9.511, 4.219, 19.874], [4.147, 0.725, 14.48], [2.633, 9.572, 19.957], [2.413, 10.167, 16.147], [5.998, 9.748, 21.995], [9.498, 9.75, 21.984], [4.605, 2.208, 15.998], [3.303, 8.089, 16.343], [0.961, 6.167, 18.363], [4.249, 7.08, 23.095], [2.492, 8.378, 23.465], [9.491, 3.13, 23.476], [7.744, 8.336, 21.505], [0.729, 7.942, 19.342], [4.103, 6.693, 17.619], [9.5, 5.941, 23.518], [4.248, 5.609, 21.704], [6.118, 3.1, 15.136], [9.499, 8.381, 23.455], [4.146, 8.042, 19.4], [4.245, 3.082, 21.514], [2.497, 9.747, 21.99], [4.628, 3.773, 17.524], [10.041, 8.963, 14.517], [5.894, 9.484, 19.882], [7.563, 9.675, 17.99], [7.685, 8.231, 19.457], [9.5, 0.686, 23.515], [5.999, 5.934, 23.518], [9.53, 9.458, 19.842], [9.219, 6.971, 19.149], [7.756, 2.977, 19.348], [2.494, 0.684, 23.518], [0.368, 3.658, 17.769], [7.748, 5.613, 21.702], [0.751, 8.335, 21.501], [5.996, 3.127, 23.469], [9.497, 4.498, 21.999], [5.891, 4.218, 19.806], [9.357, 1.651, 19.709], [8.575, 3.83, 15.368], [7.611, 0.552, 11.234], [10.252, 8.454, 13.075], [2.526, 1.736, 19.639], [0.168, 1.14, 15.175], [6.489, 5.934, 16.089], [2.558, 6.919, 19.994], [1.491, 0.423, 13.143], [9.74, 0.533, 13.782], [4.484, 9.367, 17.78], [4.458, 8.584, 14.788], [2.017, 0.979, 14.958], [2.159, 8.515, 17.981], [8.149, 0.978, 14.449], [2.654, 2.511, 15.538], [2.238, 5.763, 12.193], [-0.015, 7.923, 15.946], [2.192, 5.668, 19.181], [7.97, 5.493, 15.216], [5.885, 10.644, 18.156], [7.708, 4.538, 17.994], [7.618, 2.208, 15.696]]}, "run_times": ["melt and quench of 2 cells with the learned potential PET-MAD, 64 runs (166 atoms): 2,324 to 5,666 s each on 4 vCPUs (AMD EPYC, Intel Xeon).", "r²SCAN relaxation, 128 runs (166 atoms): 115 to 806 s each on 16 vCPUs (AMD EPYC, Intel Xeon).", "HSE06 single point, 4 runs (166 atoms): 637 to 804 s each on 16 vCPUs (AMD EPYC, Intel Xeon)."]}